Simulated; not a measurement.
{"material": "Pt₂Ga₃", "family": "compounds of solder joints and wire bonds", "design": {"compound": "Pt2Ga3", "pad": "Pt", "solder": "Ga"}, "formula": "Pt2Ga3", "started_from": "a measured structure of the plain compound (Zeitschrift für Naturforschung A 2, 177, 1947; Crystallography Open Database 7221119)", "space_group_of_that_start": "P-3m1", "method": "r²SCAN, at 0 K, with the cell and atoms relaxed and without spin–orbit coupling", "check_against_measurements": {"summary": "For plain compounds the change of volume passed its check against diffraction, where differences between two missed by 1.6 percentage points (root mean square, 106 crystals), or 2.1 for those of Fe and Co (19). Differences in the heat missed calorimetry's by 11 kJ for each mole of atoms on 44 crystals, and by 9 on 8 of Fe and Co. Young's modulus was compared with measurements on 15, one of them calculated in another structure, while Fe₃Al, tried later, gave no value. The energy above rivals is unchecked.", "properties": {"change of volume": {"bar": "met", "least_change_taken_as_resolved": "2.2 percentage points"}, "heat of reaction": {"bar": "missed, with an error in a change of 11 kJ for each mole of atoms, against a bar of 8 and 27 for predicting no change", "least_change_taken_as_resolved": "11.1 kJ/mol of atoms"}, "Young's modulus": {"bar": "missed, with an error in a ratio of a factor of 1.33, against a bar of 1.22 and 1.58 for predicting no change", "least_change_taken_as_resolved": "34%"}}}, "warnings": "The compound is in the lowest of the ordered structures that were tried, which isn't always the one that is known, and it may form only when hot or under pressure. Most measured compounds of Cu, Ni, Fe and Co give out more heat than is calculated, so a positive heat needn't mean that one doesn't form. The rivals are the elements and a list of binary compounds, calculated in the same way, with no solid solutions or ternary compounds. Phonons aren't tested.", "volume_change_on_forming_from_the_solid_elements_percent": -7.18, "heat_of_formation_kJ_per_mole_of_atoms": -61.99, "energy_above_its_rivals_kJ_per_mole_of_atoms": 0.55, "rivals_lowest_mixture_by_shares_of_the_atoms": {"PtGa": 0.4, "PtGa2": 0.6}, "largest_move_of_an_atom_on_relaxing_angstrom": 0.06, "largest_strain_of_the_cells_shape_percent": 0.6, "passes_the_test_of_stability": true, "test_of_stability": "On relaxing, no atom moves by over 0.6 Å and the cell's shape strains by at most 12%. The crystal also lies at most 5 kJ for each mole of atoms above its rivals, or, if the compound without additives already lies above its own rivals, at most 5 kJ more than that.", "volume_cubic_angstrom_per_atom": 16.365, "density_g_per_cm3": 12.163, "structure_before_relaxing": {"cell_angstrom": [[4.22, 0.0, 0.0], [-2.11, 3.6546, 0.0], [0.0, 0.0, 5.17]], "symbols": ["Pt", "Pt", "Ga", "Ga", "Ga"], "fractional_positions": [[0.33333, 0.66667, 0.16], [0.66667, 0.33333, 0.84], [0.0, 0.0, 0.0], [0.33333, 0.66667, 0.633], [0.66667, 0.33333, 0.367]]}, "structure_after_relaxing": {"cell_angstrom": [[4.2443, -0.0, 0.0], [-2.1221, 3.6757, -0.0], [0.0, -0.0, 5.2449]], "symbols": ["Pt", "Pt", "Ga", "Ga", "Ga"], "fractional_positions": [[0.33333, 0.66667, 0.16612], [0.66667, 0.33333, 0.83388], [-0.0, -0.0, -0.0], [0.33333, 0.66667, 0.64386], [0.66667, 0.33333, 0.35614]]}, "hill_moduli_GPa": {"young": 128.1, "bulk": 152.4, "shear": 47.1}, "elastic_constants_in_the_relaxed_structures_axes_GPa": [[204.4, 115.6, 127.5, -4.6, 0.0, -0.0], [115.6, 204.4, 127.5, 4.6, 0.0, -0.0], [127.5, 127.5, 226.0, 0.0, 0.0, -0.0], [-4.6, 4.6, 0.0, 52.4, 0.0, 0.0], [0.0, 0.0, 0.0, 0.0, 52.4, -4.6], [-0.0, -0.0, -0.0, 0.0, -4.6, 44.4]], "elasticity": "Voigt order xx, yy, zz, yz, xz, xy, with engineering shears, from stresses under strains of about 1% with the atoms relaxed. The moduli are Hill's means for random grains.", "run_times": ["r²SCAN relaxation of the cell, 2 runs (5 atoms): 64 to 106 s each on 4 vCPUs (AMD EPYC).", "r²SCAN relaxation in a strained cell, 4 runs (5 atoms): 122 to 166 s each on 16 vCPUs (AMD EPYC).", "r²SCAN relaxation in a strained cell, 2 runs (5 atoms): 101 to 113 s each on 4 vCPUs (AMD EPYC).", "r²SCAN bands in the DFT code (5 atoms): 11 s on 16 vCPUs (AMD EPYC)."]}